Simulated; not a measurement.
{"formula": "MgB12C2", "space_group": "Imma", "property": "lattice thermal conductivity", "of": {"temperature_K": 600}, "method": {"name": "the phonons' Boltzmann equation with three-phonon, four-phonon and isotope scattering, and wave-like tunnelling between branches, on forces from r²SCAN", "program": "The DFT code, phono3py 4.13 and FourPhonon 1.3, with our own scripts for the force constants", "known_error": "In our test of r²SCAN near 300 K on 44 crystals that are bonded in three dimensions, it lay typically 13% above single crystals' measured values and 50% above polycrystals', and one in ten was off by a factor of 2."}, "notes": ["The crystal is taken as perfectly ordered, and any mixing of its elements on one kind of site, as in a solid solution, would usually lower the conductivity, and greatly if their masses differ widely.", "The conductivity is a mean over directions, for the perfect lattice as it is at 0 K, whether or not that survives to this temperature.", "The force constants were fitted to the forces in 48 randomly displaced supercells, with Born charges found by perturbation theory with r²SCAN.", "The strongest bonds set the cubic forces' share, which says little of a loosely held atom.", "The carriers' medians are weighted by the heat that each mode carries, and that of the free path needn't be the product of the other two. These medians follow whichever modes still carry the heat, so more scattering can raise them.", "Branches are counted from the lowest at each wavevector.", "The phonons' mesh has 210 wavevectors, and a listed mode's share of the heat is that of all its equivalent wavevectors together. The modes nearest Γ also stand for the longer waves that the mesh misses, so their shares, and those of the lowest frequencies, depend on the mesh.", "Tunnelling between branches is in the conductivity, and is left out of the shares of the heat and of the medians.", "The grains' walls are taken to scatter every phonon. The values by axis within one grain have the bulk crystal's tunnelling.", "Wavevectors q are in the reciprocal axes of the conventional cell. After ≡ comes the shortest equivalent one.", "The remaining notes are on the crystal's structure and ground state.", "The gap in r²SCAN is typically 20 to 30% too narrow, by our tests."], "values": {"conductivity_W_per_m_K": 17, "conductivity_by_axis_W_per_m_K": {"a": 22, "b": 11, "c": 19}, "isotopically_pure_conductivity_W_per_m_K": 19, "conductivity_in_100_nm_grains_W_per_m_K": 12, "conductivity_by_axis_within_one_100_nm_grain_W_per_m_K": {"a": 14, "b": 8.2, "c": 14}, "frequency_below_which_heat_is_carried_in_100_nm_grains_cm-1": {"50%": 285, "90%": 617}, "percent_of_heat_by_the_lowest_three_branches_in_100_nm_grains": 31, "lattice_thermal_diffusivity_mm2_per_s": 3.9, "isochoric_heat_capacity_MJ_per_m3_K": 4.44, "heat_carriers": {"median_free_path_nm": 24, "median_speed_km_per_s": 6.9, "median_lifetime_ps": 4.0, "percent_of_heat_capacity_that_carries_half_the_heat": 0.75}, "frequency_below_which_heat_is_carried_cm-1": {"50%": 188, "90%": 544}, "percent_of_heat_by_frequency_cm-1": {"0 to 100": 15, "100 to 200": 37, "200 to 300": 13, "300 to 400": 13, "400 to 500": 9, "500 to 600": 5, "600 to 700": 4, "over 700": 3}, "percent_of_heat_by_branch": {"1": 12, "2": 22, "3": 10, "4": 9, "5": 3, "6": 4, "7 to 90": 40}, "modes_that_carry_the_most_heat": [{"branch": 3, "at": "q = (1/7, 0, 0)", "equivalent_wavevectors": 2, "frequency_cm-1": 117, "speed_km_per_s": 13, "lifetime_ps": 22, "percent_of_heat": 6.1}, {"branch": 2, "at": "q = (1/7, 0, 0)", "equivalent_wavevectors": 2, "frequency_cm-1": 86, "speed_km_per_s": 9.8, "lifetime_ps": 23, "percent_of_heat": 3.9}, {"branch": 2, "at": "q = (0, 0, 1/5)", "equivalent_wavevectors": 2, "frequency_cm-1": 84, "speed_km_per_s": 9.1, "lifetime_ps": 25, "percent_of_heat": 3.6}, {"branch": 1, "at": "q = (1/7, 1/3, 0)", "equivalent_wavevectors": 4, "frequency_cm-1": 123, "speed_km_per_s": 8.3, "lifetime_ps": 12, "percent_of_heat": 3.2}, {"branch": 4, "at": "q = (0, 1/3, 0)", "equivalent_wavevectors": 2, "frequency_cm-1": 159, "speed_km_per_s": 13, "lifetime_ps": 7.0, "percent_of_heat": 3.1}, {"branch": 2, "at": "q = (1/7, 0, 1/5)", "equivalent_wavevectors": 4, "frequency_cm-1": 105, "speed_km_per_s": 7.8, "lifetime_ps": 16, "percent_of_heat": 3.1}, {"branch": 4, "at": "q = (0, 1/3, 1/5)", "equivalent_wavevectors": 4, "frequency_cm-1": 183, "speed_km_per_s": 11, "lifetime_ps": 5.0, "percent_of_heat": 2.3}, {"branch": 1, "at": "q = (1/7, 0, 1/5)", "equivalent_wavevectors": 4, "frequency_cm-1": 100, "speed_km_per_s": 8.3, "lifetime_ps": 9.1, "percent_of_heat": 2.0}], "heat_capacity_weighted_anharmonic_linewidth_percent_of_frequency": 0.7, "cubic_forces_at_classical_thermal_displacements_percent_of_harmonic": 16, "four_phonon_percent_of_heat_carrying_phonons_scattering": 10, "tunnelling_percent_of_conductivity": 7}, "structure": {"cell": {"a": 5.603, "b": 9.802, "c": 7.916}, "sites": [["Mg", "4e", 0, 0.25, 0.1379], ["B", "8h", 0, 0.0936, 0.6814], ["B", "8h", 0, 0.1671, 0.4794], ["B", "16j", 0.1615, 0.0641, 0.3396], ["B", "16j", 0.2396, 0.085, 0.948], ["C", "8h", 0, 0.1619, 0.871]], "relaxed_in": "r²SCAN", "starting_structure": "a calculated one from the Materials Project"}, "ground_state": {"method": "r²SCAN", "program": "dft", "energy_above_hull_meV_per_atom": 0, "magnetic_order": "none"}, "notes_on_the_results": {"notes": ["The conductivity would be 16% higher without four-phonon scattering, and unchanged in the relaxation-time approximation.", "Our own correction for the longest sound waves, which phono3py's mesh samples poorly, gives 15% of the conductivity.", "Tunnelling isn't calculated again for the mean values without four-phonon scattering, with one isotope of each element and in grains, but is held at 1.1 W/(m K).", "By the fitted force constants, the lowest optical mode at Γ is 146 cm⁻¹, moving the atoms mostly along a, with 86% of its kinetic energy on Mg and 11% on B; and the lowest mode of the waves that double the cell, at the zone-boundary point q = (0, 0, 1) ≡ (0, 1, 0), is 130 cm⁻¹, moving the atoms mostly along a, with 99% of its kinetic energy on Mg.", "A separate calculation of its harmonic spectrum, by frozen waves, found no imaginary mode at its own wavevectors."]}, "run_times": {"this_property": ["Drawing of randomly displaced supercells: 3 s on 4 vCPUs (AMD EPYC).", "r²SCAN single point, 52 runs: from 8 s (90 atoms, 12 k-points) to 35 s (150 atoms, 18 k-points) on 16 vCPUs (AMD EPYC), summing to 13 min.", "r²SCAN DFPT permittivity and Born charges with their ground state (30 atoms, 75 k-points, further k-points of its own for the field's response): 19 s on 16 vCPUs (AMD EPYC).", "phono3py and FourPhonon, phonon Boltzmann transport with three-phonon scattering and randomly sampled four-phonon processes, after a fit of force constants to given forces (30 atoms, 210 three-phonon q-points): 5.8 min on 16 vCPUs (AMD EPYC).", "Together these used 5.1 vCPU-hours."]}}